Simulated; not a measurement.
{"formula": "Sc3ZrSb4", "space_group": "Cmmm", "property": "orbital make-up of the electronic states", "method": {"name": "r²SCAN+rVV10, with Löwdin's projections of the states", "program": "our DFT code", "known_error": "In our tests on 61 crystals, our DFT code and VASP agreed within 0.05 eV on a centre and 1 point on a share nine times in ten, but another choice of orbitals often changes a share by 10 to 60% of itself, and typically moves a centre by 0.1 eV, or by 0.3 for an early metal's d and 0.7 for a metal's p."}, "notes": ["Our DFT code projects the states on free atoms' orbitals, made orthogonal by Löwdin's method, and our own script averages over energy, so counts and shares are approximate.", "A shell's centre is the mean energy of the middle 80% of its filled states, over all its element's atoms, and its marks are the means around their 10% and 90% points. Its count includes its share of the bonds, so a formally empty shell has one too.", "Energies are from the Fermi level, and states are counted down to −17 eV. A shell may have gaps between its marks, so its centre is a mean and needn't be a level. Weight in a distant band can pull a mark far out, and the centre too.", "Densities of states are of both spins, and are converged to about 5%, except beside narrow peaks and in dips. Those at the Fermi level are averaged over about 0.1 eV, so beside a steep edge they take in its tail.", "The rest of the states lies in shells that aren't named, such as most elements' outer s, or in no orbital, as between the atoms. Most metals' empty p shells aren't projected on, so their neighbours' counts and shares take in part of that weight.", "The d shell of Sc is wide enough to take in part of the neighbours' states, so its weight in the filled states and at the Fermi level can be too high.", "These states are calculated without spin–orbit coupling, which would split Sb 5p."], "values": {"filled_shells": {"Sc 3d": {"electrons_per_atom": 1.9, "centre_eV": -2.55, "lower_mark_eV": null, "upper_mark_eV": -0.9}, "Zr 4d": {"electrons_per_atom": 3.0, "centre_eV": -2.83, "lower_mark_eV": null, "upper_mark_eV": -0.7}, "Sb 5s": {"electrons_per_atom": 1.6, "centre_eV": -9.83, "lower_mark_eV": -10.6, "upper_mark_eV": -8.5}, "Sb 5p": {"electrons_per_atom": 3.9, "centre_eV": -3.03, "lower_mark_eV": -4.6, "upper_mark_eV": -1.6}}, "states_at_the_fermi_level_per_eV_per_atom": 0.3, "mean_states_per_eV_per_atom_in_ranges_from_the_fermi_level": {"−1.5 to 0 eV": 0.21, "−0.3 to 0 eV": 0.26, "0 to 0.3 eV": 0.44, "0 to 1.5 eV": 0.88}, "shares_at_the_fermi_level_percent": {"Sc 3d": 45, "Zr 4d": 34, "Sb 5p": 15, "Sb 5s": 1, "the rest": 6}, "states_at_the_fermi_level_per_eV_per_atom_of_its_element": {"Sc 3d": 0.36, "Zr 4d": 0.81, "Sb 5s": 0.003, "Sb 5p": 0.093}}, "structure": {"cell": {"a": 8.275, "b": 11.688, "c": 4.126}, "sites": [["Sc", "2a", 0, 0, 0], ["Sc", "4f", 0.25, 0.25, 0.5], ["Zr", "2b", 0.5, 0, 0], ["Sb", "4h", 0.2491, 0, 0.5], ["Sb", "4i", 0, 0.2495, 0]], "relaxed_in": "r²SCAN+rVV10", "starting_structure": "a calculated one from the Alexandria database"}, "ground_state": {"method": "r²SCAN+rVV10", "program": "our DFT code", "energy_above_hull_meV_per_atom": 18, "magnetic_order": "none"}, "notes_on_the_results": {"notes": ["Part of Sc 3d lies far down, among the s bands, which pull its lower mark down to −6.6 eV, so that isn't given as a value.", "Part of Zr 4d lies far down, among the s bands, which pull its lower mark down to −6.8 eV, so that isn't given as a value.", "Within 1.5 eV of the Fermi level the density of states, per eV and atom and averaged over about 0.1 eV, is highest (1.97) at the upper end of that range. Within 1.5 eV of the Fermi level it is lowest (0.13) at −0.70 eV."]}, "run_times": {"this_property": ["Our DFT code, r²SCAN+rVV10 single point with density of states (8 atoms, 324 k-points, 1,600-point k-mesh for the density of states): 25 s on 16 vCPUs (AMD EPYC)."]}}